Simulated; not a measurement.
{"material": "amorphous Si₆₉Al₁₆Ti₁₅ oxide", "nominal_atomic_percent": {"Al": 5.48, "O": 65.75, "Si": 23.63, "Ti": 5.14}, "how_its_cells_were_made": "The learned potential PET-MAD-S 1.6 cooled 6 melts of about 102 atoms (starting temperature 4000 to 4500 K) at 87 to 98 K/ps, with its pressure corrected to DFT's, to 45% of their starting temperature, and then to 300 K in a few ps. VASP, in r²SCAN+rVV10 without spin, then relaxed each glass's atoms and volume at 0 K. Springs kept the hot anions from pairing. So fast a quench leaves more disorder than a real glass has, and the composition may really crystallise or unmix.", "cell": "Number 5 of 6. One cell's values scatter about the glass's.", "atoms_in_the_cell": {"Al": 6, "O": 67, "Si": 24, "Ti": 5}, "structure": {"method": "A learned potential's quench, last relaxed in r²SCAN+rVV10 by our DFT code.", "cubic_cell_side_angstrom": 11.425, "positions_angstrom": {"Al": [[7.71, 8.56, 3.37], [5.23, 5.1, 10.52], [7.46, 5.61, 6.53], [9.58, 8.19, 0.89], [6.7, 11.33, 1.92], [4.3, 7.7, 8.1]], "O": [[11.16, 10.6, 6.29], [3.18, 1.02, 6.06], [7.92, 10.25, 2.8], [0.7, 2.41, 3.39], [9.72, 8.57, 7.1], [3.77, 10.99, 10.36], [7.82, 2.03, 9.19], [4.89, 6.13, 8.96], [11.0, 2.75, 0.96], [7.94, 5.47, 4.55], [0.69, 8.77, 7.95], [3.84, 6.48, 6.8], [2.46, 11.04, 1.22], [6.04, 8.39, 3.15], [2.53, 4.34, 2.55], [10.24, 1.57, 10.09], [6.54, 5.47, 0.22], [1.45, 9.89, 10.31], [1.8, 6.0, 0.49], [8.44, 4.7, 1.9], [5.76, 3.7, 9.61], [1.79, 6.21, 5.08], [7.39, 9.91, 6.94], [7.24, 2.9, 4.74], [3.87, 7.79, 4.58], [11.23, 5.19, 2.1], [3.47, 11.26, 3.72], [1.01, 7.35, 2.81], [3.02, 8.31, 9.0], [8.62, 4.27, 6.59], [6.28, 10.08, 10.42], [5.99, 3.8, 2.48], [8.42, 8.71, 11.13], [4.19, 5.15, 4.53], [5.73, 1.22, 10.53], [9.66, 3.68, 4.01], [7.27, 2.95, 0.23], [8.32, 8.46, 4.93], [5.93, 4.85, 6.83], [4.19, 4.74, 0.56], [0.94, 3.38, 9.2], [5.46, 11.3, 8.25], [7.51, 7.21, 7.1], [10.21, 9.71, 1.5], [1.46, 0.98, 10.71], [8.77, 7.45, 2.38], [0.83, 1.34, 7.16], [3.08, 4.49, 9.93], [6.99, 1.4, 2.65], [1.83, 3.34, 0.37], [4.89, 1.95, 4.21], [8.04, 11.19, 0.63], [9.8, 0.73, 2.49], [10.94, 7.23, 0.52], [0.37, 8.36, 5.31], [8.66, 10.93, 9.55], [5.05, 8.92, 7.21], [4.35, 6.57, 2.3], [3.57, 9.02, 2.33], [5.08, 11.02, 1.63], [2.97, 1.88, 8.55], [10.59, 6.29, 4.35], [2.39, 10.75, 7.95], [9.64, 0.93, 7.63], [3.35, 4.14, 7.55], [10.35, 1.37, 5.26], [5.38, 11.09, 5.61]], "Si": [[6.65, 2.51, 10.2], [2.36, 0.85, 7.44], [2.29, 11.07, 11.04], [10.87, 0.7, 6.64], [2.65, 4.69, 0.07], [7.87, 10.13, 10.7], [1.89, 9.42, 8.8], [4.59, 5.16, 7.58], [4.51, 7.98, 3.09], [5.27, 11.26, 9.86], [7.11, 4.28, 1.14], [8.2, 8.55, 6.52], [9.2, 10.83, 1.88], [0.59, 7.06, 4.38], [3.38, 6.38, 5.19], [2.51, 3.43, 8.79], [5.81, 10.3, 6.99], [0.58, 6.52, 1.46], [8.44, 3.92, 5.05], [6.27, 2.47, 3.54], [11.19, 9.04, 6.66], [4.24, 0.61, 4.92], [3.65, 10.62, 2.23], [9.08, 1.02, 9.13]], "Ti": [[9.29, 5.76, 3.17], [0.81, 3.59, 1.99], [10.43, 1.99, 3.63], [4.2, 4.85, 2.69], [0.32, 2.35, 10.69]]}}, "density": {"method": "The volume that VASP's r²SCAN+rVV10 gave after the learned potential's quench.", "known_error": "It was 4% from the measured density (root mean square) in 45 oxide glasses and dense films.", "g_per_cm3": 2.39}, "thermal_conductivity": {"method": "Calculated by the harmonic theory of Allen and Feldman, in r²SCAN+rVV10 without spin, by our plane-wave PAW DFT code. That relaxed the cell's atoms again at its volume, to 0.003 eV/Å, and found its force constants by perturbation theory, at 500 eV and Γ. They were interpolated to 4×4×4 wavevectors, with the long-ranged forces of the Born charges. A mode's diffusivity sums its couplings to the others by the heat flux, and we gave that sum's delta function a Gaussian's standard deviation of 1.4 meV, which is four spacings of the lower half of the modes. The modes have Bose–Einstein statistics, and the structure is frozen at every temperature. Anharmonicity, the long free paths of sound waves, any electrons' heat and a film's interfaces are left out.", "known_error": "It usually reads low, and it failed its check on films. For about 55 bulk oxide glasses at room temperature, it gave a median 0.8 of the measured value, and 0.65 to 1.1 for eight in ten. About a quarter of those were measured as diffusivities, which we multiplied by our own heat capacities. For 19 oxide and nitride films the median was 0.8 too, but that range was 0.5 to 1.6, and it predicted the changes between one laboratory's films no better than assuming none. In–Zn and In–Ga–Zn oxides read 0.45 to 0.75, and no oxide of Hf or Zr could be checked. Other temperatures are nearly unchecked, and the cold values can be much lower still, as Si₃N₄'s was at 100 K.", "at_300_k_w_per_m_k": 0.859, "along_x_y_and_z_at_300_k_w_per_m_k": [0.866, 0.853, 0.859], "by_temperature_w_per_m_k": {"100 K": 0.436, "150 K": 0.598, "200 K": 0.712, "250 K": 0.795, "300 K": 0.859, "400 K": 0.948, "500 K": 1.0, "600 K": 1.04}}, "dielectric_response": {"method": "Perturbation theory in r²SCAN+rVV10 by our DFT code, on a shifted 2×2×2 mesh, with the ions' part from the harmonic modes at Γ. One soft mode can dominate that part in a cell.", "known_error": "These weren't themselves checked against measurements. In 356 oxide cells both constants were a median 2% above those of a method in VASP, whose static constant erred by about 25% against measured oxides. That one was 1.6 to 1.8 times too high for five of nine films with much La or Zr, and only 0.4 to 0.6 of the four highest measured constants, those of Nb₂O₅, SrTa₂O₆, LaLuO₃ and a bismuth borate.", "electronic_dielectric_constant": 2.45, "static_dielectric_constant": 5.41, "mean_born_charges_e": {"Al": 2.72, "O": -1.73, "Si": 3.3, "Ti": 4.07}}, "run_times": ["r²SCAN+rVV10 relaxation, perturbation theory with a field and Allen–Feldman sums in our DFT code (102 atoms): 520 s on 16 vCPUs (AMD EPYC)."]}